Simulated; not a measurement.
{"formula": "CaO", "space_group": "Fm-3m", "property": "pair of antisites", "of": {"defect": "Ca and O on each other's sites", "charge": 0}, "method": {"name": "r²SCAN supercell, relaxed in a fixed cell", "program": "dft", "known_error": "It wasn't checked against measurement; in seven tests a larger cell changed it by up to 0.34 eV, and may change it by more where the two atoms aren't neighbours or leave their sites."}, "notes": ["DFT relaxed at least one pair, and any others may have been relaxed only by a learned potential (PET-OMat).", "Only the neutral defect was calculated, though in a crystal with a gap a charged one may cost less.", "The remaining notes are on the crystal's structure and ground state.", "The gap in r²SCAN is typically 20 to 30% too narrow, by our tests."], "values": {"energy_to_exchange_two_nearby_atoms_eV": null}, "structure": {"cell": {"a": 4.795}, "sites": [["Ca", "4a", 0, 0, 0], ["O", "4b", 0.5, 0.5, 0.5]], "relaxed_in": "r²SCAN", "starting_structure": "a measured one from the Crystallography Open Database"}, "ground_state": {"method": "r²SCAN", "program": "dft", "energy_above_hull_meV_per_atom": 0, "magnetic_order": "none"}, "notes_on_the_results": {"notes": ["Its energy isn't settled. No pair that was calculated stays exchanged: on relaxing, an atom goes back to its own site, or to another site of its element, or a like atom takes the site that it left."]}, "run_times": {"this_property": ["The learned potential PET-OMat, relaxations of a supercell with an antisite pair, 2 runs (60 atoms, 1 defect position): 27 to 67 s each on 16 vCPUs (Intel Xeon).", "r²SCAN relaxation in a fixed cell, 3 runs (60 atoms, 8 k-points): from 4.3 min (20 steps) to 8.0 min (37 steps) on 16 vCPUs (AMD EPYC), summing to 17 min.", "r²SCAN single point, 6 runs (60 atoms, 8 k-points, spin-polarised): 36 s to 1.8 min each on 16 vCPUs (AMD EPYC), summing to 8.1 min.", "r²SCAN single point, 2 runs (2 atoms): 2 s (240 k-points) and 5 s (810 k-points) on 4 vCPUs (AMD EPYC).", "Together these used 7.2 vCPU-hours.", "Its runs, timed or not, include those on the perfect crystal."]}}